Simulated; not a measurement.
{"material": "amorphous SiO₂/largely crystalline HfO₂ with an oxide layer of 75% Dy and 25% Y", "family": "dipole layers between amorphous silica and largely crystalline hafnia", "design": {"dopant": "Y", "codopant": "Dy", "share": 75}, "added_cations_1e14_per_cm2": {"Dy": 5.44, "Y": 1.81}, "method": "Learned potentials made this structure. NEP89 quenched the two films, and PET-MAD relaxed them, and then, with every mass set to 25 u, melted the middle of the stack at 5000 K, held it at 3200 K for 4.5 ps, cooled it to 1400 K in 9 ps and then to 100 K, and relaxed it. r²SCAN in our DFT code at 500 eV (PAW, Γ point, dipole correction) then relaxed it for up to 12 steps, towards 0.12 eV/Å. Atoms tagged 0 stayed where the potentials put them, and those tagged 2 moved as one body. The undoped stacks' and crystalline oxides' values were calculated beforehand in our DFT code, with the same PAW files. A threshold shift is the vacuum step of a blank, which is the same stack with a layer of HfO₂, less this stack's. The learned potential is poor for open 4f shells, so it melted Y in place of Dy, and only the DFT relaxation tells the two apart. There Dy is trivalent, with its 4f electrons held in the core, so their levels are left out of the gap.", "check_against_measurements": "This method missed its check: for six elements, differences between mean shifts were 0.32 V off, where 0.25 was allowed and predicting no change gives 0.44. That supports a large change's direction, and not its size. The other quantities are unchecked. Measured with Dy alone, in other stacks: about −0.25 V from a 1 nm cap, of which an unknown share reached the interface (Van Elshocht et al., Journal of Vacuum Science and Technology B 27, 209, 2009). Measured with Y alone, in other stacks: −0.14 V for 0.1 nm of its oxide, and −0.22 V for 0.7 nm (Zheng et al., IEEE Transactions on Electron Devices, 2022).", "limits": "There is no silicon channel, gate metal or fixed charge, and the layer was put at the interface by hand. The potentials have no explicit long-range electrostatics. PET-MAD's energies favour large dipoles more than r²SCAN's do, so it probably exaggerates differences between layers. The slab's free faces can set its gap. The melt's height is fixed by an assumed volume for each oxide, which the added thickness mostly repeats.", "note": "This is one small glass. Its step scatters from glass to glass by 0.6 to 1.2 V, depending on the layer, so only the mean of many is a prediction. A state's shares are as our DFT code divides it among the atoms, and another division would give other shares.", "caution": "Some of these results are doubtful; see the notes after them.", "zero_of_the_shifts": "The blank only adds HfO₂ to HfO₂, which should shift nothing, yet its vacuum step lies 0.26 ± 0.05 V from that of the stack with no layer, for an unknown cause. So the zero of these shifts is unsure by about that much, and those from the blank were mostly more negative than the measured ones.", "threshold_shift_of_all_cells_V": {"mean": -0.321, "standard_error": 0.068, "cells": 128, "mean_from_the_stack_with_no_layer": -0.056}, "r2SCAN": {"vacuum_step_hafnia_less_silica_eV": -1.164, "slab_gap_eV": 4.156, "highest_filled_state_shares": {"O": 0.94, "Si": 0.0, "Hf": 0.05, "Y": 0.0, "Dy": 0.01}, "lowest_empty_state_shares": {"O": 0.53, "Si": 0.02, "Hf": 0.1, "Y": 0.17, "Dy": 0.17}, "threshold_shift_V": 0.368, "largest_force_left_eV_per_angstrom": 0.195, "dopants": {"Dy": {"effective_coordination_number": 6.17, "oxygen_bond_angstrom": 2.301, "share_of_its_oxygens_on_Si": 0.45, "share_of_its_oxygens_on_Hf": 0.59}, "Y": {"effective_coordination_number": 4.48, "oxygen_bond_angstrom": 2.233, "share_of_its_oxygens_on_Si": 0.73, "share_of_its_oxygens_on_Hf": 0.27}}, "Si_O_Si_bridges": 41, "oxygens_on_one_Si": 14, "O_O_bonds": 0}, "structure_from_the_learned_potentials": {"cell_angstrom": [10.5, 10.5, 29.0], "elements": "O Si O O Si O O O Si O O O Si Si O O Si O O Si Si Si O O O O O O O Si Si O O Si O Si Si O Si O O O O O O O Si O O Si O Si O Si O Si O O O Si O O O Si O O Si Si O O O O O O Hf O O Hf O Hf O Hf O O Hf O O O O O O Hf O O Hf Hf O O Hf O Hf O O O O O O Hf Hf Hf O Hf O Hf Hf O Hf O O O O Hf O O O Hf Hf O O Hf O O O Hf O O Hf O O O Hf O O O Y Dy Dy O O O Dy O O O Dy Dy O O O O O O Dy Y", "tags": "11101001111001111000000001101101110011010000100011111010011010010000101122212222121121212211212111112211211111222112112211221221122212111222122111111111111111111111", "positions_angstrom": [[5.798, 9.48, 17.433], [9.196, 9.666, 12.249], [5.933, 6.128, 9.328], [5.727, 4.44, 7.508], [4.82, 8.692, 11.579], [9.86, 3.636, 6.108], [4.069, 10.345, 7.846], [7.663, 7.543, 10.523], [2.21, 1.642, 11.038], [6.972, 3.931, 9.933], [5.754, 7.625, 12.39], [3.89, 1.062, 5.504], [5.192, 7.603, 6.292], [5.924, 1.196, 11.222], [0.887, 4.951, 10.521], [3.185, 5.838, 9.418], [1.564, 6.143, 9.561], [2.062, 2.992, 5.856], [9.553, 6.292, 6.266], [6.739, 4.906, 8.665], [4.602, 10.347, 6.301], [10.162, 10.208, 6.734], [0.714, 2.523, 8.044], [4.682, 3.587, 5.42], [3.867, 2.398, 7.762], [8.866, 0.446, 13.175], [3.363, 2.462, 14.245], [0.279, 1.008, 5.936], [8.926, 2.274, 9.378], [8.44, 8.604, 9.557], [3.622, 2.554, 6.143], [1.388, 7.506, 10.397], [4.966, 1.855, 12.382], [7.32, 7.305, 12.079], [6.201, 0.14, 6.469], [4.479, 6.776, 9.136], [5.792, 8.703, 15.958], [0.656, 1.623, 10.497], [4.22, 1.172, 8.788], [3.05, 0.961, 9.862], [7.399, 4.626, 5.532], [4.439, 8.884, 5.594], [8.222, 4.952, 7.979], [5.248, 6.187, 5.497], [5.553, 1.42, 9.653], [1.017, 6.368, 7.973], [5.783, 4.693, 5.915], [9.318, 7.638, 8.601], [0.139, 6.021, 12.84], [0.104, 4.603, 11.974], [2.869, 3.066, 11.51], [3.895, 3.099, 12.81], [2.267, 0.766, 12.373], [8.778, 4.847, 6.432], [4.463, 8.071, 10.147], [7.301, 9.563, 6.971], [8.658, 9.953, 6.193], [0.614, 3.49, 13.124], [5.702, 10.092, 11.527], [10.303, 7.266, 7.357], [7.375, 1.866, 11.42], [10.142, 0.188, 8.288], [4.367, 7.405, 7.662], [8.156, 3.041, 10.582], [7.586, 9.566, 8.574], [0.325, 8.695, 6.703], [10.347, 1.604, 9.055], [0.586, 2.57, 6.428], [9.172, 3.938, 11.471], [6.732, 8.081, 6.569], [9.036, 9.67, 10.639], [3.55, 8.852, 12.541], [8.746, 9.462, 21.566], [5.247, 6.739, 21.765], [1.748, 8.213, 23.151], [7.033, 8.242, 19.665], [3.489, 1.818, 23.575], [10.494, 0.377, 22.045], [5.24, 4.21, 21.568], [10.494, 5.626, 22.052], [0.301, 2.858, 19.114], [5.249, 8.213, 23.155], [3.44, 5.414, 19.971], [9.788, 3.199, 16.116], [6.995, 0.375, 22.052], [9.829, 8.6, 15.218], [6.993, 1.815, 23.58], [8.799, 5.128, 17.848], [10.497, 9.508, 23.518], [1.745, 6.739, 21.763], [1.489, 7.839, 17.252], [8.917, 4.039, 19.52], [1.743, 1.489, 21.759], [6.049, 3.253, 17.768], [8.741, 2.962, 23.156], [1.926, 9.625, 19.406], [7.204, 5.051, 15.349], [0.034, 5.382, 19.858], [6.523, 1.185, 17.685], [3.502, 8.29, 19.043], [1.741, 2.961, 23.152], [7.0, 9.509, 23.528], [10.386, 5.946, 15.87], [7.403, 1.753, 15.947], [3.496, 7.069, 23.575], [3.476, 0.186, 19.932], [5.322, 5.989, 18.115], [5.261, 4.516, 19.281], [10.304, 1.682, 17.47], [0.882, 9.395, 16.135], [10.493, 1.814, 23.576], [3.495, 5.626, 22.05], [8.746, 6.74, 21.764], [3.673, 2.885, 16.659], [1.879, 4.102, 19.449], [8.744, 1.492, 21.762], [10.476, 6.385, 17.862], [10.283, 0.65, 15.629], [3.499, 9.511, 23.526], [10.498, 7.067, 23.579], [3.68, 4.794, 15.841], [8.664, 9.421, 19.375], [5.252, 9.46, 21.57], [5.245, 1.488, 21.766], [7.109, 4.912, 19.989], [8.748, 8.213, 23.152], [6.994, 5.624, 22.053], [10.464, 10.455, 19.974], [1.656, 5.209, 17.783], [3.494, 0.375, 22.049], [6.984, 4.257, 23.529], [1.751, 9.46, 21.565], [3.542, 3.236, 18.657], [5.241, 2.963, 23.154], [6.675, 0.357, 19.657], [8.556, 10.496, 17.615], [5.34, 9.156, 19.471], [8.735, 4.212, 21.571], [6.998, 7.065, 23.58], [1.741, 4.21, 21.569], [7.87, 3.684, 16.561], [10.486, 4.257, 23.525], [3.49, 4.26, 23.526], [4.599, 7.618, 15.741], [1.54, 7.855, 12.415], [8.212, 10.201, 15.245], [0.509, 1.119, 13.609], [0.257, 9.485, 12.555], [4.522, 4.538, 12.988], [5.791, 9.895, 14.835], [3.43, 6.645, 17.474], [8.408, 2.458, 18.343], [9.853, 8.026, 18.758], [7.241, 8.02, 15.672], [3.933, 0.223, 13.972], [8.782, 6.727, 14.65], [4.714, 1.24, 16.7], [8.28, 8.431, 12.859], [2.094, 9.92, 14.726], [7.533, 5.994, 12.929], [1.725, 2.555, 16.571], [1.257, 0.111, 17.758], [1.085, 4.265, 15.313], [5.368, 5.777, 14.492]]}, "structure_after_r2SCAN": {"cell_angstrom": [10.5, 10.5, 29.0], "elements": "O Si O O Si O O O Si O O O Si Si O O Si O O Si Si Si O O O O O O O Si Si O O Si O Si Si O Si O O O O O O O Si O O Si O Si O Si O Si O O O Si O O O Si O O Si Si O O O O O O Hf O O Hf O Hf O Hf O O Hf O O O O O O Hf O O Hf Hf O O Hf O Hf O O O O O O Hf Hf Hf O Hf O Hf Hf O Hf O O O O Hf O O O Hf Hf O O Hf O O O Hf O O Hf O O O Hf O O O Y Dy Dy O O O Dy O O O Dy Dy O O O O O O Dy Y", "tags": "11101001111001111000000001101101110011010000100011111010011010010000101122212222121121212211212111112211211111222112112211221221122212111222122111111111111111111111", "positions_angstrom": [[5.784, 9.167, 17.07], [9.215, 9.589, 12.143], [5.93, 6.121, 9.32], [5.727, 4.44, 7.508], [4.938, 8.739, 11.466], [9.86, 3.636, 6.108], [4.069, 10.345, 7.846], [7.637, 7.535, 10.454], [2.206, 1.572, 11.083], [6.978, 3.945, 9.931], [5.742, 7.592, 12.311], [3.89, 1.062, 5.504], [5.192, 7.603, 6.292], [6.014, 1.11, 11.149], [0.891, 4.946, 10.395], [3.205, 5.819, 9.398], [1.598, 6.184, 9.541], [2.062, 2.992, 5.856], [9.553, 6.292, 6.266], [6.739, 4.906, 8.665], [4.602, 10.347, 6.301], [10.162, 10.208, 6.734], [0.714, 2.523, 8.044], [4.682, 3.587, 5.42], [3.867, 2.398, 7.762], [8.736, 0.369, 13.0], [3.467, 2.39, 14.168], [0.279, 1.008, 5.936], [8.921, 2.274, 9.346], [8.429, 8.588, 9.522], [3.622, 2.554, 6.143], [1.476, 7.511, 10.422], [4.978, 1.592, 12.329], [7.3, 7.262, 11.996], [6.201, 0.14, 6.469], [4.479, 6.776, 9.136], [5.783, 8.372, 15.608], [0.654, 1.606, 10.497], [4.22, 1.172, 8.788], [3.077, 0.891, 9.909], [7.399, 4.626, 5.532], [4.439, 8.884, 5.594], [8.222, 4.952, 7.979], [5.248, 6.187, 5.497], [5.571, 1.438, 9.615], [1.017, 6.368, 7.973], [5.783, 4.693, 5.915], [9.318, 7.638, 8.601], [0.078, 6.088, 12.659], [0.14, 4.664, 11.838], [2.968, 2.975, 11.462], [4.034, 2.943, 12.712], [2.082, 0.832, 12.507], [8.778, 4.847, 6.432], [4.492, 8.089, 10.082], [7.301, 9.563, 6.971], [8.658, 9.953, 6.193], [0.745, 3.596, 12.952], [5.997, 9.988, 11.3], [10.303, 7.266, 7.357], [7.39, 1.902, 11.399], [10.142, 0.188, 8.288], [4.367, 7.405, 7.662], [8.164, 3.056, 10.548], [7.586, 9.566, 8.574], [0.325, 8.695, 6.703], [10.347, 1.604, 9.055], [0.586, 2.57, 6.428], [9.216, 3.9, 11.442], [6.732, 8.081, 6.569], [9.111, 9.626, 10.552], [3.659, 9.116, 12.322], [8.874, 9.109, 21.154], [5.375, 6.386, 21.353], [1.876, 7.86, 22.739], [7.077, 7.91, 19.343], [3.617, 1.464, 23.163], [10.621, 0.024, 21.633], [5.368, 3.857, 21.157], [10.622, 5.273, 21.64], [0.445, 2.509, 18.82], [5.377, 7.859, 22.744], [3.585, 5.084, 19.546], [10.052, 2.792, 15.467], [7.123, 0.022, 21.64], [9.85, 8.235, 15.054], [7.12, 1.462, 23.168], [9.033, 4.648, 17.393], [10.625, 9.155, 23.106], [1.873, 6.386, 21.351], [1.549, 7.686, 17.372], [9.064, 3.629, 19.107], [1.871, 1.136, 21.347], [6.094, 2.854, 17.315], [8.869, 2.609, 22.744], [2.047, 9.22, 18.998], [7.475, 4.655, 14.999], [0.128, 5.044, 19.475], [6.625, 0.768, 17.264], [3.674, 7.871, 18.834], [1.869, 2.608, 22.74], [7.128, 9.156, 23.116], [10.703, 5.734, 15.571], [7.488, 1.373, 15.522], [3.624, 6.716, 23.163], [3.624, -0.188, 19.509], [5.467, 5.588, 17.662], [5.416, 4.164, 18.886], [10.733, 1.45, 17.054], [0.941, 8.998, 15.879], [10.621, 1.461, 23.164], [3.622, 5.273, 21.638], [8.874, 6.386, 21.352], [3.986, 2.655, 16.36], [2.054, 3.744, 19.054], [8.872, 1.139, 21.351], [10.556, 6.05, 17.566], [10.468, 0.265, 15.329], [3.627, 9.158, 23.115], [10.626, 6.713, 23.167], [3.797, 4.577, 15.599], [8.672, 9.078, 18.959], [5.38, 9.106, 21.158], [5.373, 1.135, 21.354], [7.268, 4.525, 19.542], [8.876, 7.86, 22.741], [7.122, 5.271, 21.641], [10.579, 9.977, 19.517], [1.808, 4.906, 17.45], [3.622, 0.022, 21.637], [7.112, 3.904, 23.118], [1.879, 9.107, 21.154], [3.726, 2.845, 18.381], [5.369, 2.61, 22.743], [6.808, 0.051, 19.271], [8.378, 10.025, 17.168], [5.407, 8.841, 19.113], [8.863, 3.858, 21.16], [7.126, 6.712, 23.169], [1.869, 3.857, 21.157], [8.139, 3.206, 16.083], [10.614, 3.904, 23.114], [3.618, 3.907, 23.115], [4.563, 7.324, 15.456], [1.679, 8.018, 12.45], [8.233, 9.763, 14.941], [0.144, 1.377, 13.435], [0.244, 9.512, 12.552], [4.777, 4.327, 12.849], [5.838, 9.571, 14.508], [3.54, 6.346, 17.236], [8.616, 2.07, 17.85], [9.562, 7.606, 18.117], [7.158, 7.558, 15.282], [3.889, 0.068, 14.049], [8.967, 6.371, 14.37], [4.744, 0.874, 16.163], [8.312, 8.348, 12.773], [2.314, 9.038, 14.547], [7.513, 5.888, 12.726], [1.939, 2.372, 16.417], [1.497, -0.148, 17.371], [1.476, 4.105, 15.066], [5.642, 5.584, 14.334]]}, "notes_on_the_results": {"known_limit": "Where our DFT code holds a lanthanide's 4f shell in the core, it uses pslibrary's PAW files with an added f projector. That projector was set by agreement with VASP, so a repeat in VASP isn't wholly independent. "}, "run_times": ["melt and quench of 2 cells with the learned potential PET-MAD, 64 runs (164 atoms): 2,912 to 4,964 s each on 4 vCPUs (AMD EPYC, Intel Xeon).", "r²SCAN relaxation in our DFT code, 128 runs (164 atoms): 131 to 1,145 s each on 16 vCPUs (AMD EPYC, Intel Xeon).", "HSE06 single point in our DFT code, 4 runs (164 atoms): 548 to 1,209 s each on 16 vCPUs (AMD EPYC, Intel Xeon)."]}